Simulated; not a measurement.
{"formula": "MgSiO3", "space_group": "P2_1/c", "property": "point defect", "of": {"defect": "Mg on Si's site", "site": ["Si", "4e", 0.0536, 0.1629, 0.825]}, "method": {"name": "HSE06 supercell at one k-point, with the atoms relaxed from where r²SCAN left them after a search in PBEsol, and corrected for its size, with r²SCAN's changes of energy in a larger supercell of 160 atoms", "program": "VASP 6.6.1, with our DFT code for the band gap and the permittivities, and pydefect 0.10.1 for the correction", "known_error": "This sort of defect wasn't checked systematically, but donors' levels deeper than 0.1 eV were 0.3 eV from measured ones on average, and anion vacancies' 0.5 eV; those tests had no larger supercell and no relaxation in the hybrid."}, "notes": ["Only the nearest neighbours are listed, so longer bonds may be left out. An element's sites are numbered in the order in which the structure lists them.", "The remaining notes are on the crystal's structure and ground state.", "The gap in r²SCAN is typically 20 to 30% too narrow, by our tests."], "caution": "Some of these results are doubtful; see the notes after them.", "structure": {"cell": {"a": 9.375, "b": 8.81, "c": 5.166, "beta": 103.28}, "sites": [["Mg", "4e", 0.2441, 0.0127, 0.4573], ["Mg", "4e", 0.2489, 0.6536, 0.4652], ["Si", "4e", 0.0536, 0.1629, 0.825], ["Si", "4e", 0.4567, 0.159, 0.2527], ["O", "4e", 0.1057, 0.193, 0.1543], ["O", "4e", 0.1239, 0.6604, 0.7474], ["O", "4e", 0.1344, 0.0176, 0.7447], ["O", "4e", 0.3665, 0.6604, 0.1797], ["O", "4e", 0.3769, 0.5009, 0.6979], ["O", "4e", 0.3938, 0.2185, 0.5115]], "relaxed_in": "r²SCAN", "starting_structure": "a measured one from the Crystallography Open Database"}, "values": {"host_band_gap_eV": 6.73, "stable_charges": null, "transition_levels": [{"charges": "+1/-1", "above_valence_band_eV": null, "below_conduction_band_eV": null}, {"charges": "-1/-2", "above_valence_band_eV": 2.9, "below_conduction_band_eV": 3.83}], "capture_of_a_carrier": {"charge_before": -1, "captures": "electron", "zero_phonon_line_eV": 3.83, "relaxation_energy_eV": 1.36, "mean_phonon_energy_meV": 68, "huang_rhys_factor": 19.9, "classical_barrier_to_nonradiative_capture_eV": 1.13, "emission_peak_if_radiative_eV": 2.48, "emission_width_at_300_K_eV": 0.77}}, "ground_state": {"method": "r²SCAN", "program": "our DFT code", "energy_above_hull_meV_per_atom": 0, "magnetic_order": "none"}, "notes_on_the_results": {"notes": ["Charges from +2 to −2 were calculated, in a supercell of 80 atoms whose images lie 9.6 Å apart. There, at one mean-value k-point, away from Γ, VASP relaxed 76 defect structures with PBEsol, and then, with r²SCAN, the best at each charge that the defect held. A relaxation stops, often at its first step in the second functional, once it is predicted to gain under 4 meV more in the first or 8 meV in the second, and that gain is counted. One that runs out of steps may have up to 50 meV left. The size correction (after Kumagai and Oba) uses a static permittivity of 6.0 to 7.5 by axis. Each of two sites of Si had its own search through the charges. The numbers here are for the site Si1, on which the defect costs least in r²SCAN, to within 0.05 eV, at a charge of +1.", "VASP then relaxed the perfect cell and five of the defect's structures in HSE06, on the same lattice. The perfect cell's atoms moved by up to 0.01 Å, which gained 0.02 eV, and the defect's structures were given the same moves beforehand. The valence-band top is the perfect cell's highest level, moved by r²SCAN's step from its k-point to the true top. The gap of 6.73 eV is HSE06's by our DFT code on r²SCAN's structure, plus the 0.01 eV by which relaxing widened it at the cell's k-point.", "The study in r²SCAN has these doubts. The closed shell at a charge of 0 came out unstable beside a stable open one, from whose structure it wasn't started. So a lower form or spin of it may have been missed, and its energy and levels aren't settled. The hybrid started only from its structures, so a level beside a charge of 0 isn't settled here either.", "With r²SCAN, VASP also relaxed the states that are stable or nearly so in a larger supercell, of 160 atoms whose images lie 12.3 Å apart, and corrected them likewise. That changed their energies by −0.03 eV at +2, −0.03 eV at +1, −0.04 eV at 0, +0.03 eV at −1 and +0.03 eV at −2. HSE06 wasn't run in that cell, and its energies at those charges are given the same changes.", "As the Fermi level rises through the gap, the defect's charge seems to go from +1 to −1, then −2. (+1/−1) isn't settled, and came out 1.46 eV above the valence-band top and 5.27 eV below the conduction-band bottom. It takes more than one electron at once (negative U), and there the charge 0 lies 0.19 eV higher. (−1/−2) lies 2.90 eV above the valence-band top and 3.83 eV below the conduction-band bottom.", "Counting from the valence-band top, the study from r²SCAN's energies, in HSE06's gap of 6.72 eV on r²SCAN's structure, has (+2/+1) at 0.33 eV; (+1/−1) at 1.36 eV; (−1/−2) at 2.94 eV. Not all of that study's levels are settled.", "At a charge of −2, it has 4 O at 1.83 to 1.96 Å, where Si had 4 O at 1.59 to 1.68 Å. At a charge of −1, with one unpaired electron and 86% of the atoms' spin on one O, it has 4 O at 1.84 to 1.93 Å, where Si had 4 O at 1.59 to 1.68 Å. At a charge of +1, with one unpaired electron and 95% of the atoms' spin on two O, it has 6 O at 1.88 to 2.23 Å, where Si had 4 O at 1.59 to 1.68 Å, and lies 1.2 Å off the site, and one O atom has moved 1.3 Å off its site, and two O have formed a bond of 1.34 Å.", "The defect's own relaxation in HSE06 gained 0.22 eV at +2, 0.08 eV at +1, 0.02 eV at 0, 0.02 eV at −1 and 0.01 eV at −2.", "At a charge of −1 the defect can capture an electron from the conduction-band bottom, which frees 3.83 eV. The atoms then move, by 1.9 amu^½ Å in mass-weighted distance, and give 1.36 eV to phonons, so the emission peaks at 2.48 eV. Of that relaxation, 0.45 eV is the correction for the cell's size, mostly for the ions' polarisation beyond it. The motion and its forces are only those within the cell. By the forces that set off that motion, the phonons' mean energy is 68 meV, and so the Huang–Rhys factor is 20. That makes the band 0.72 eV wide at half its height in the cold, and 0.77 eV at 300 K. The two states' parabolas cross 1.1 eV up, which is the classical barrier to capture without light. Any error in HSE06's gap passes into these energies. Stiff modes rule the phonons' mean energy, so the Huang–Rhys factor is a lower bound. In our one test, HSE06 put the emission of C in GaN 0.6 eV too low.", "The levels on the other site are only for information, and are from r²SCAN's energies in the first supercell, counted from HSE06's valence-band top. On Si2 it costs 1.07 eV more in mid-gap, and has (+2/+1) at 1.21 eV; (+1/−1) at 1.56 eV; (−1/−2) at 3.33 eV.", "HSE06 often makes so wide a gap too narrow, by a few tenths of an eV or, in the widest, by over 2 eV, so levels may lie further from one edge or both than is given, and one just inside the true gap may be missed."]}, "run_times": {"this_property": ["Our DFT code, r²SCAN single point (40 atoms, 24 k-points): 24 s on 4 vCPUs (Intel Xeon 6975P-C).", "Our DFT code, HSE06 single point with band energies (40 atoms, 16 k-points, bands at 4 k-points): 3.5 min on 16 vCPUs (AMD EPYC).", "Our DFT code, r²SCAN single point with band energies (40 atoms, 54 k-points, bands at 4 k-points): 43 s on 4 vCPUs (AMD EPYC 7R13).", "Our DFT code, r²SCAN DFPT Γ-point phonons, permittivity and Born charges with their ground state (40 atoms, 24 k-points, further k-points of its own for the field's response): 2.1 min on 16 vCPUs (AMD EPYC).", "pydefect, finite-size charge corrections, 68 runs: 1 to 4 s each on 4 vCPUs, summing to 2.5 min.", "Its runs, timed or not, include those on the perfect crystal, and the semilocal search for the defect's structures."]}}